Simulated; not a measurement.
{"formula": "ZrRhPdGa", "space_group": "F-43m", "property": "orbital make-up of the electronic states", "method": {"name": "r²SCAN, with Löwdin's projections of the states", "program": "our DFT code", "known_error": "In our tests on 61 crystals, our DFT code and VASP agreed within 0.05 eV on a centre and 1 point on a share nine times in ten, but another choice of orbitals often changes a share by 10 to 60% of itself, and typically moves a centre by 0.1 eV, or by 0.3 for an early metal's d and 0.7 for a metal's p."}, "notes": ["Our DFT code projects the states on free atoms' orbitals, made orthogonal by Löwdin's method, and our own script averages over energy, so counts and shares are approximate.", "A shell's centre is the mean energy of the middle 80% of its filled states, over all its element's atoms, and its marks are the means around their 10% and 90% points. Its count includes its share of the bonds, so a formally empty shell has one too.", "Energies are from the Fermi level, and states are counted down to −12 eV, or −17 for Zr 4d, Ga 4s and Ga 4p. A shell may have gaps between its marks, so its centre is a mean and needn't be a level. Weight in a distant band can pull a mark far out, and the centre too.", "Densities of states are of both spins, and are converged to about 5%, except beside narrow peaks and in dips. Those at the Fermi level are averaged over about 0.1 eV, so beside a steep edge they take in its tail.", "The rest of the states lies in shells that aren't named, such as most elements' outer s, or in no orbital, as between the atoms. Most metals' empty p shells aren't projected on, so their neighbours' counts and shares take in part of that weight."], "structure": {"cell": {"a": 6.355}, "sites": [["Zr", "4a", 0, 0, 0], ["Rh", "4c", 0.25, 0.25, 0.25], ["Pd", "4d", 0.75, 0.75, 0.75], ["Ga", "4b", 0.5, 0.5, 0.5]], "relaxed_in": "r²SCAN", "starting_structure": "a calculated one from the Alexandria database"}, "values": {"filled_shells": {"Zr 4d": {"electrons_per_atom": 2.8, "centre_eV": -3.21, "lower_mark_eV": -5.9, "upper_mark_eV": -0.5}, "Rh 4d": {"electrons_per_atom": 8.4, "centre_eV": -2.85, "lower_mark_eV": -4.7, "upper_mark_eV": -1.4}, "Pd 4d": {"electrons_per_atom": 9.2, "centre_eV": -3.97, "lower_mark_eV": -5.1, "upper_mark_eV": -2.1}, "Ga 4s": {"electrons_per_atom": 1.2, "centre_eV": -7.25, "lower_mark_eV": -8.6, "upper_mark_eV": -2.2}, "Ga 4p": {"electrons_per_atom": 2.4, "centre_eV": -3.44, "lower_mark_eV": -5.5, "upper_mark_eV": -0.5}}, "states_at_the_fermi_level_per_eV_per_atom": 0.66, "mean_states_per_eV_per_atom_in_ranges_from_the_fermi_level": {"−1.5 to 0 eV": 0.42, "−0.3 to 0 eV": 0.64, "0 to 0.3 eV": 0.62, "0 to 1.5 eV": 0.47}, "shares_at_the_fermi_level_percent": {"Rh 4d": 30, "Zr 4d": 24, "Ga 4p": 21, "Pd 4d": 15, "Ga 4s": 2, "the rest": 9}, "states_at_the_fermi_level_per_eV_per_atom_of_its_element": {"Zr 4d": 0.63, "Rh 4d": 0.8, "Pd 4d": 0.39, "Ga 4s": 0.044, "Ga 4p": 0.55}}, "ground_state": {"method": "r²SCAN", "program": "our DFT code", "energy_above_hull_meV_per_atom": 80, "magnetic_order": "none"}, "notes_on_the_results": {"notes": ["Within 1.5 eV of the Fermi level the density of states, per eV and atom and averaged over about 0.1 eV, is highest (0.83) at −0.45 eV. It stays above half of that from −0.68 to +0.83 eV. Within 1.5 eV of the Fermi level it is lowest (0.10) at −1.00 eV."]}, "run_times": {"this_property": ["Our DFT code, r²SCAN single point with density of states (4 atoms, 10×10×10 k-mesh, 18×18×18 k-mesh for the density of states): 22 s on 4 vCPUs (Intel Xeon)."]}}